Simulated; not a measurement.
{"formula": "CaMnN2", "space_group": "Pnma", "property": "phonon spectrum", "method": {"name": "harmonic phonons by finite displacements in r²SCAN", "program": "Our DFT code for the forces and phonopy 4.13 for the interpolation, with our own scripts for the force constants and sums", "known_error": "In our tests of r²SCAN, 11 of 136 crystals with a measured structure had an imaginary mode, and in 7 crystals whose lowest mode was at 20i to 73i cm⁻¹, VASP's lay within 9 cm⁻¹ of it."}, "notes": ["The force constants are from frozen waves at 12 distinct wavevectors, on a superlattice that is at least 11 Å across.", "The electrons are smeared by 0.15 eV, which weakens any anomaly that comes from the Fermi surface.", "The zone's boundary is listed only where a wave doubles the cell.", "The k-points can move a metal's low modes far: in our tests a denser mesh raised one by half in one metal, and made a large imaginary one real in another.", "The dispersion's lines are in the reciprocal axes of the conventional cell, and run from Γ up to the wave that doubles the primitive cell. A point with * is interpolated, which is least sure for the lowest branches, and can make a real mode imaginary.", "A negative frequency is an imaginary one.", "Wavevectors q are in the reciprocal axes of the conventional cell.", "The remaining notes are on the crystal's structure and ground state.", "r²SCAN can give a metal moments that are too large, or that the real one lacks, and can choose the wrong order."], "caution": "Some of these results are doubtful; see the notes after them.", "values": {"has_imaginary_modes": null, "most_imaginary_frequency_cm-1": null, "most_imaginary_at": null, "highest_frequency_cm-1": null, "optical_frequencies_at_gamma_cm-1": null, "frequencies_at_zone_boundary_cm-1": null, "dispersion_cm-1": null, "density_of_states": null, "mean_frequency_cm-1": null, "zero_point_energy_meV_per_atom": null, "vibrational_entropy_J_per_K_mol_atoms": null, "isochoric_heat_capacity_J_per_K_mol_atoms": null}, "structure": {"cell": {"a": 5.586, "b": 3.202, "c": 11.373}, "sites": [["Ca", "4c", 0.0604, 0.25, 0.1605], ["Mn", "4c", 0.38, 0.25, 0.9401], ["N", "4c", 0.2133, 0.25, 0.5182], ["N", "4c", 0.2693, 0.25, 0.8025]], "relaxed_in": "r²SCAN", "starting_structure": "a calculated one from the Alexandria database"}, "ground_state": {"method": "r²SCAN", "program": "our DFT code", "energy_above_hull_meV_per_atom": 104, "magnetic_order": "antiferromagnetic"}, "notes_on_the_results": {"notes": ["The imaginary modes weren't calculated again with more k-points, although too few can make one where the bands are steep.", "There are imaginary modes at 1 of the 12 wavevectors that were calculated. The lowest calculated mode is 192i cm⁻¹ at Γ. It has 59% of its kinetic energy on N, 21% on Mn and 20% on Ca, and moves the atoms mostly along a. N moves furthest. So in r²SCAN the crystal would distort at 0 K, but that functional can invent such a mode in a magnetic metal. In our test it gave a stable ferromagnet (hcp Co) a mode of about 250i cm⁻¹ in two codes, where PBEsol has a real one at 266 cm⁻¹. Only one calculated wavevector has an imaginary mode, and a large one, as in that test. So it may well be invented, and no number here counts as a value.", "The sums over the modes don't count as values, since they need every mode to be real. With every imaginary mode, which is 0.2% of all, taken as a real one of the same size, the sums over the zone give a mean frequency of 343 cm⁻¹, a zero-point energy of 63.8 meV per atom, and at 298 K an entropy of 19.4 and a heat capacity of 19.5 J/(K·mol of atoms). The lowest gap in the spectrum runs from 543 to 569 cm⁻¹.", "The forces are those of its calculated antiferromagnetic order at 0 K.", "The remaining notes are on the crystal's structure and ground state.", "Another structure of this formula, one built by analogy with a form of MgMnN₂, in space group R-3m, lies 86 meV per atom below the crystal.", "Without a U, r²SCAN may turn an insulating nitride with moments into a metal: in our tests HSE06 opened a gap of over 0.3 eV in 12 of 40 such metals."]}, "run_times": {"this_property": ["Our DFT code, r²SCAN single point, 89 runs (spin-polarised): from 27 s (16 atoms, 256 k-points) to 6.1 min (64 atoms, 64 k-points) on 16 vCPUs, summing to 3.1 h.", "phonopy, phonon spectrum and thermal properties from given force constants (16 atoms): 2 s on 4 vCPUs (AMD EPYC).", "phonopy, phonon density of states from given force constants (16 atoms): 1 s on 4 vCPUs (AMD EPYC).", "phonopy, phonon dispersion from given force constants (16 atoms): 1 s on 4 vCPUs (AMD EPYC).", "Together these used 49 vCPU-hours."]}}